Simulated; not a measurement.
{"formula": "ZrMo2Fe9", "space_group": "R-3m", "property": "orbital make-up of the electronic states", "method": {"name": "r²SCAN, with Löwdin's projections of the states", "program": "our DFT code", "known_error": "In our tests on 61 crystals, our DFT code and VASP agreed within 0.05 eV on a centre and 1 point on a share nine times in ten, but another choice of orbitals often changes a share by 10 to 60% of itself, and typically moves a centre by 0.1 eV, or by 0.3 for an early metal's d and 0.7 for a metal's p."}, "notes": ["Our DFT code projects the states on free atoms' orbitals, made orthogonal by Löwdin's method, and our own script averages over energy, so counts and shares are approximate.", "A shell's centre is the mean energy of the middle 80% of its filled states, over all its element's atoms, and its marks are the means around their 10% and 90% points. Its count includes its share of the bonds, so a formally empty shell has one too.", "Energies are from the Fermi level, and states are counted down to −12 eV, or −17 for Zr 4d and Mo 4d. A shell may have gaps between its marks, so its centre is a mean and needn't be a level. Weight in a distant band can pull a mark far out, and the centre too.", "Densities of states are of both spins, and are converged to about 5%, except beside narrow peaks and in dips. Those at the Fermi level are averaged over about 0.1 eV, so beside a steep edge they take in its tail.", "The rest of the states lies in shells that aren't named, such as most elements' outer s, or in no orbital, as between the atoms. Most metals' empty p shells aren't projected on, so their neighbours' counts and shares take in part of that weight.", "The remaining notes are on the crystal's structure and ground state.", "r²SCAN puts the magnetic metals Cr, Fe and Co too low in energy beside many of their compounds, so one that has been made can seem unstable, most of all where that element is among its competing phases.", "r²SCAN can give a metal moments that are too large, or that the real one lacks, and can choose the wrong order."], "structure": {"cell": {"a": 4.84, "c": 23.6}, "sites": [["Zr", "3a", 0, 0, 0], ["Mo", "6c", 0, 0, 0.1479], ["Fe", "3b", 0, 0, 0.5], ["Fe", "6c", 0, 0, 0.333], ["Fe", "18h", 0.1656, 0.8344, 0.248]], "relaxed_in": "r²SCAN", "starting_structure": "a calculated one from the Alexandria database"}, "values": {"filled_shells": {"Zr 4d": {"electrons_per_atom": 3.1, "centre_eV": -2.5, "lower_mark_eV": -4.8, "upper_mark_eV": -0.8}, "Mo 4d": {"electrons_per_atom": 5.4, "centre_eV": -2.33, "lower_mark_eV": -4.6, "upper_mark_eV": -0.5}, "Fe 3d": {"electrons_per_atom": 6.7, "centre_eV": -2.62, "lower_mark_eV": -4.6, "upper_mark_eV": -0.9}}, "states_at_the_fermi_level_per_eV_per_atom": 0.55, "mean_states_per_eV_per_atom_in_ranges_from_the_fermi_level": {"−1.5 to 0 eV": 1.16, "−0.3 to 0 eV": 0.59, "0 to 0.3 eV": 0.75, "0 to 1.5 eV": 0.83}, "shares_at_the_fermi_level_percent": {"Fe 3d": 53, "Mo 4d": 29, "Zr 4d": 5, "the rest": 13}, "states_at_the_fermi_level_per_eV_per_atom_of_its_element": {"Zr 4d": 0.32, "Mo 4d": 0.95, "Fe 3d": 0.38}}, "ground_state": {"method": "r²SCAN", "program": "our DFT code", "energy_above_hull_meV_per_atom": 127, "magnetic_order": "ferromagnetic"}, "notes_on_the_results": {"notes": ["Within 1.5 eV of the Fermi level the density of states, per eV and atom and averaged over about 0.1 eV, is highest (1.67) at −1.15 eV. Within 1.5 eV of the Fermi level it is lowest (0.54) at −0.05 eV."]}, "run_times": {"this_property": ["Our DFT code, r²SCAN single point with density of states (12 atoms, 9×9×9 k-mesh, 16×16×16 k-mesh for the density of states, spin-polarised): 72 s on 16 vCPUs (AMD EPYC)."]}}